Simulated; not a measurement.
{"formula": "K2LiNp2S6", "space_group": "C2/m", "property": "magnetic ordering temperature, exchange couplings and magnons", "method": {"name": "r²SCAN linear response, with a classical Monte Carlo", "program": "The DFT code and UppASD 6.0.2", "known_error": "Our tests had too few crystals with such spins to give its error."}, "notes": ["These values belong to the calculated collinear order, which may well not be the real one, and another order would have others.", "The spins are turned slightly, with all the electrons free to relax, and the energy is mapped on E = −Σ J e·e over pairs of unit vectors, so a positive J favours parallel spins.", "The response is on a k-mesh of 60 points, with 232 empty bands and a smearing of 0.05 eV.", "The Curie–Weiss temperature is much rougher than an ordering temperature, and can have the wrong sign where couplings compete.", "With the same couplings, quantum spins S would have mean-field and Curie–Weiss temperatures (S + 1)/S times as large as these classical ones.", "An element's sites are numbered as they come in the structure.", "The remaining notes are on the crystal's structure and ground state.", "A partly filled 5f shell has several states in r²SCAN, and a calculation can end in one that is up to 0.1 eV per atom above the lowest, with another gap and another ranking of the magnetic orders.", "The ground state's moments on neptunium are the spins alone, without the orbital moments that spin–orbit coupling brings. The real moments on neptunium, and their order, may be quite different, or they may vanish.", "r²SCAN puts the filled 5f levels of neptunium too high and the empty ones too low, so the real gap may be much wider than r²SCAN's.", "r²SCAN+rVV10 can choose the wrong magnetic order, or give one to a crystal that really has none."], "caution": "Some of these results are doubtful; see the notes after them.", "structure": {"cell": {"a": 6.897, "b": 11.823, "c": 7.586, "beta": 106.3}, "sites": [["K", "4g", 0, 0.158, 0], ["Li", "2c", 0, 0, 0.5], ["Np", "4h", 0, 0.333, 0.5], ["S", "4i", 0.2856, 0, 0.31], ["S", "8j", 0.2338, 0.1758, 0.6968]], "relaxed_in": "r²SCAN+rVV10", "starting_structure": "a calculated one from the Alexandria database"}, "values": {"neel_temperature_K": null}, "ground_state": {"method": "r²SCAN+rVV10", "program": "dft", "energy_above_hull_meV_per_atom": 77, "magnetic_order": "antiferromagnetic"}, "notes_on_the_results": {"notes": ["Because of the f moments of Np, none of the figures below is given as a value.", "In this calculation it is an insulator. Its spins are Np 2.47 μB, with what they induce around them. The moments on S1 (0.13 μB) and S2 (0.11 μB) count as induced, and not as spins. Spin–orbit coupling is left out, and the functional describes the f moments of Np badly, so what follows may be far from the truth.", "The chief couplings in meV, each with the first atom's number of such neighbours and how their spins lie: Np–Np +78.7 (1 at 3.95 Å, parallel), +20.1 (2 at 3.97 Å, half opposed), +0.5 (4 at 6.84 Å, half opposed), +0.02 (2 at 7.66 Å, half opposed).", "All of one atom's couplings add up to: Np +80.5 meV. In such a sum each counts as positive where it favours this order. The model fades them out between 7 and 14 Å, and each sum is of the faded ones, though the chief couplings are given whole. Pairs that the crystal's symmetry relates have different couplings in this order, which no Heisenberg model on a rigid lattice would give. The couplings are therefore averaged, and then add up to: Np +78.7 meV. In the model, parallel spins lie 21 meV per spin below this order, with the structure held.", "Cooled in UppASD, the model ends in another collinear order, 21 meV per spin below this order. That gain is 34.9% of the cooled state's energy. In that state the Np–Np pairs at 3.97 Å that are opposed in this order have a mean cosine of +1.00, and the Np–Np pairs at 6.84 Å that are opposed in this order have a mean cosine of +1.00. That is for the averaged couplings. With those that were calculated, a small turn lowers this order's energy markedly, so a canted state or another order may lie lower.", "In a classical Monte Carlo (UppASD) the cooled state orders at 129 K, against 468 K in mean field. That state isn't the collinear order that was calculated. Couplings from small turns may not hold so far from the calculated order, so they suggest only that turning some spins would lower it. In one direction its order has next to no stiffness, since its layers or chains are hardly coupled or since couplings cancel, and a lone layer or chain of such spins never quite orders. So the Monte Carlo's figure is only an estimate: the temperature at which the order spreads across the finite sample that was simulated, or across one of its layers. Whether and where the real crystal orders would depend on its anisotropy and on quantum fluctuations, which are left out. The Curie–Weiss temperature is +468 K for these classical spins."]}, "run_times": {"this_property": ["r²SCAN single point (22 atoms, 32 k-points, spin-polarised, light settings): 3.1 min on 16 vCPUs (Intel Xeon).", "r²SCAN single point with exchange couplings (22 atoms, 60 k-points, spin-polarised): 33 min on 32 vCPUs (Intel Xeon).", "UppASD, classical Heisenberg Monte Carlo temperature scan with the model's ground state (4 spins and 140 couplings per cell, supercells of some thousands of spins): 64 s on 16 vCPUs (Intel Xeon).", "Together these used 19 vCPU-hours."]}}